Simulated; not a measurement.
{"formula": "Cu2HgSiTe3Se", "space_group": "Cm", "property": "piezoelectric response", "method": {"name": "r²SCAN+rVV10, from the Berry phases and stresses of strained cells, the Born charges and the vibrations at Γ, at 0 K, with the response to a field in r²SCAN", "program": "dft", "known_error": "In our tests of r²SCAN on three crystals like wurtzite, d₃₃ was 2 to 20% from the measured one, and a soft crystal's coefficients, or those whose electrons' and atoms' parts largely cancel, can be much further off."}, "notes": ["The coefficients are the independent ones of one domain, in Voigt's notation, with x along a and y in the plane of a and b. e is for a held strain, and d for a free crystal. Both change sign in the inverted crystal.", "The values leave out spin–orbit coupling.", "The remaining notes are on the crystal's structure and ground state.", "r²SCAN+rVV10 puts Cu's and Ag's filled d levels too high, so such a compound's gap is typically 0.6 to 1.1 eV too narrow, and can close.", "With spin–orbit coupling a gap in r²SCAN+rVV10 is usually too narrow, so it needn't be nearer the real one than the gap without."], "caution": "Some of these results are doubtful; see the notes after them.", "structure": {"cell": {"a": 8.51, "b": 8.543, "c": 7.121, "beta": 126.05}, "sites": [["Cu", "4b", 0, 0.2365, 0], ["Hg", "2a", 0.5011, 0, 0.4891], ["Si", "2a", 0.0069, 0, 0.4757], ["Te", "2a", 0.6368, 0, 0.2091], ["Te", "4b", 0.1328, 0.2275, 0.7585], ["Se", "2a", 0.0989, 0, 0.2275]], "relaxed_in": "r²SCAN+rVV10", "starting_structure": "a calculated one from the Open Quantum Materials Database"}, "values": {"largest_longitudinal_e_C_per_m2": null, "largest_longitudinal_d_pC_per_N": null, "largest_shear_d_pC_per_N": null, "size_of_hydrostatic_d_pC_per_N": null, "largest_longitudinal_g_mV_m_per_N": null, "largest_thickness_coupling_k2_percent": null, "largest_shear_thickness_coupling_k2_percent": null, "largest_clamped_film_e31f_C_per_m2": null, "largest_harvesting_figure_GPa": null, "e_C_per_m2": null, "d_pC_per_N": null}, "ground_state": {"method": "r²SCAN+rVV10", "program": "dft", "energy_above_hull_meV_per_atom": 23, "magnetic_order": "none"}, "notes_on_the_results": {"notes": ["The numbers that follow are only as calculated, and are too unsure to count as results. In r²SCAN+rVV10 the least direct gap is only 0.26 eV, under our limit of 0.3 eV, below which the response to a field may not be converged.", "Piezoelectric stress coefficients, with x along a and y in the plane of a and b: e₁₁ = 0.15, e₁₂ = 0.05, e₁₃ = 0.06, e₁₅ = −0.30, e₂₄ = 0.17, e₂₆ = 0.03, e₃₁ = 0.13, e₃₂ = 0.01, e₃₃ = 0.01 and e₃₅ = 0.01 C/m².", "Elastic constants, with the atoms free and no field: C₁₁ = 93.7, C₁₂ = 30.8, C₁₃ = 50.5, C₂₂ = 102, C₂₃ = 49.9, C₃₃ = 75.8, C₄₄ = 32.6, C₅₅ = 33.0, C₆₆ = 15.9, C₁₅ = −0.6, C₂₅ = −0.6, C₃₅ = −1.5 and C₄₆ = −1.1 GPa.", "The longitudinal e is largest in size along (x, y, z) = (−0.88, 0.00, 0.48), at −0.28 C/m². Of that, +0.70 comes from the electrons with the atoms held, and −0.98 from the atoms' shifts.", "A plate's most nearly longitudinal thickness vibration has a coupling k² of up to 0.5%, with the plate's normal along (x, y, z) = (−0.90, 0.00, 0.44). Along it, the static permittivity with the cell held is 17.4, and the stiffness against stretching is 101 GPa. A shear thickness vibration's k² is up to 1.7%, with the normal along (x, y, z) = (0.99, 0.00, 0.15). Its motion is along (x, y, z) = (−0.18, 0.00, 0.98), with an e of 0.30 C/m² in size and a stiffness at zero field of 31.3 GPa. The static permittivity along that normal is 18.5.", "In a film that its substrate holds in the plane, the transverse coefficient e₃₁,f, which is the charge on its faces for a stretch in the plane, is up to 0.35 C/m² in size, with the film's normal along (x, y, z) = (0.67, 0.00, 0.74). With that normal, e₃₁,f is +0.35 C/m² for a stretch along (x, y, z) = (0.74, 0.00, −0.67), against +0.11 for one across that. Of the +0.35, −0.40 comes from the electrons with the atoms held, and +0.75 from the atoms' shifts. The harvesting figure e₃₁,f²/ε is up to 0.82 GPa, with the normal along (x, y, z) = (0.66, 0.00, 0.75), where the film's relative permittivity is 16.8.", "In size, the largest longitudinal d is 3.9 pC/N, along (x, y, z) = (−0.87, 0.00, 0.49). The largest voltage coefficient g of a plate with electrodes on its faces, which is d over the free crystal's permittivity, both along its normal, is 25.1 mV m/N, along (x, y, z) = (−0.84, 0.00, 0.54). The largest shear coefficient of any cut is 9.4 pC/N in size, with the field along (x, y, z) = (0.99, 0.00, 0.16), and the shear in a plane that contains the field. The hydrostatic coefficient, which is the polarisation that an equal pressure on all sides gives, is 1.6 pC/N in size.", "A run warned that its k-mesh is coarse for the Berry phase, since the states at two neighbouring points overlap by only 0.78. So e and the figures that follow from it may be off, by an amount that we haven't tested."]}, "run_times": {"this_property": ["r²SCAN+rVV10 finite-difference Γ-point phonons with their ground state (8 atoms, 200 k-points): 5.0 min on 16 vCPUs (AMD EPYC).", "r²SCAN DFPT permittivity and Born charges with their ground state (8 atoms, 200 k-points, further k-points of its own for the field's response): 10 s on one H100 GPU.", "r²SCAN+rVV10 single point with Berry-phase polarisation, 9 runs (8 atoms, 448 k-points): 18 to 49 s each on 16 vCPUs (AMD EPYC), summing to 4.4 min.", "Together these used 2.5 vCPU-hours and 10 s of an H100."]}}